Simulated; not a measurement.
{"formula": "Ta2NiS5", "space_group": "Cmcm", "property": "relaxed structure and ground state", "method": {"name": "MS2", "program": "VASP 6.6.1", "in_general": "The crystal is relaxed with density functional theory in VASP, a plane-wave PAW code, using MS2, a meta-GGA functional, with spin. DFT starts from a learned potential's guess (PET-MAD or PET-OMat) where that lies near the starting structure, and from the starting structure too where the guess goes far. A few collinear magnetic orders are tried wherever a moment survives, and the relaxation keeps the starting symmetry unless such an order lowers it. All this is at 0 K, for perfectly ordered crystals, without zero-point energy, spin–orbit coupling, a Hubbard U or long-range dispersion forces. VASP gives the energies, forces and stresses, and our own optimiser moves the atoms and the cell, with the stress corrected for the finite cutoff. In our tests, runs on one structure settled in states up to 0.17 eV per atom apart, and volumes were up to 8% too small."}, "values": {"volume_Å3_per_atom": 20.97, "density_g_per_cm3": 5.75, "formation_energy_eV_per_atom": -0.944, "band_gap_eV": 0.0, "magnetic_order": "none"}, "structure": {"cell": {"a": 3.403, "b": 13.091, "c": 15.065}, "sites": [["Ni", "4c", 0, 0.2017, 0.25], ["Ta", "8f", 0, 0.2772, 0.6098], ["S", "4c", 0, 0.8151, 0.25], ["S", "8f", 0, 0.0947, 0.1361], ["S", "8f", 0, 0.3434, 0.0497]], "relaxed_in": "MS2", "starting_structure": "a calculated one from the Materials Project", "before_relaxation": {"space_group": "Cmcm", "cell": {"a": 3.43, "b": 12.67, "c": 15.162}, "sites": [["Ni", "4c", 0, 0.1992, 0.25], ["Ta", "8f", 0, 0.2782, 0.609], ["S", "4c", 0, 0.8138, 0.25], ["S", "8f", 0, 0.0904, 0.1361], ["S", "8f", 0, 0.3467, 0.0501]]}}, "notes_on_the_results": {"notes": ["Relaxed Ta₂NiS₅: space group Cmcm, 16 atoms in the primitive cell, 20.97 Å³ per atom, 5.75 g/cm³", "Neighbours: Ni has 4 S (2 at 2.21 and 2 at 2.26 Å) and 4 Ta at 2.73 Å [NiS₄ tetrahedron, angles 98 to 115°]. Ta has 6 S at 2.42 to 2.56 Å and 2 Ni at 2.73 Å [TaS₆ octahedron, angles 83 to 102°]. S1 has 2 Ni at 2.26 Å and 2 Ta at 2.43 Å. S2 has 1 Ni at 2.21 Å and 2 Ta at 2.42 Å. S3 has 3 Ta (2 at 2.49 and 1 at 2.56 Å). The shortest Ni–Ni distance is 3.40 Å and Ta–Ta 3.40 Å.", "The strongest bonds, judged by their lengths, form layers, and the shortest contact between those is S–S at 3.93 Å.", "Formation energy: −0.944 eV per atom, from ferromagnetic fcc Ni (space group Fm-3m), bcc Ta (space group Im-3m) and orthorhombic S₈ (space group Fddd).", "Magnetism: no moments. No lower state came from starting with parallel or opposed spins.", "Band gap (MS2): none, as the valence and conduction bands overlap, by at least 0.06 eV. The density of states at the Fermi level, averaged over about 0.1 eV, is 0.12 per eV per atom."]}, "run_times": {"this_calculation": ["VASP, MS2 single point, 3 runs (16 atoms, light settings): from 9.8 min (24 k-points, spin-polarised) to 16 min (96 k-points) on 4 vCPUs (Intel Xeon), summing to 36 min.", "VASP, MS2 single point, 8 runs (spin-polarised, light settings): from 9.9 min (16 atoms, 80 k-points) to 42 min (32 atoms, 40 k-points) on 16 vCPUs, summing to 3.1 h.", "The learned potential PET-OMat, finite-difference Hessian to precondition DFT's relaxation, 2 runs (16 atoms): 11 to 14 s each on 4 vCPUs (AMD EPYC).", "VASP, MS2 relaxation, 2 runs (16 atoms): 29 min (54 k-points, 7 steps) and 41 min (160 k-points, 3 steps) on 16 vCPUs.", "VASP, MS2 single point with band energies (16 atoms, 160 k-points, bands at 339 k-points): 61 min on 16 vCPUs (AMD EPYC).", "Together these used 88 vCPU-hours."]}}